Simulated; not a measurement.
{"formula": "Ta6Ni16Si7", "space_group": "Fm-3m", "property": "Bader charges", "method": {"name": "r²SCAN, with Bader's analysis of the density", "program": "our DFT code", "known_error": "In our tests on over 100 crystals, our DFT code's and VASP's mean charges of an element differed by 0.01 e in the median, and by about 0.3 e at most, in perchlorates, where our DFT code's match a calculation with all the electrons."}, "notes": ["Sites are numbered by element in the order of the structure's list, and are given only where an element's atoms differ by 0.05 e or more.", "A Bader charge is not an oxidation state: in a salt it's usually smaller, and in an alloy it also counts how the atoms share the space.", "Our own script averages the atoms' charges, and gives any maximum of the density on a bond between two like atoms of a non-metal or metalloid to those atoms.", "Electrons between the atoms, as in an electride, count as an atom's unless the density has a maximum there.", "The values leave out spin–orbit coupling."], "structure": {"cell": {"a": 11.142}, "sites": [["Ta", "24e", 0.2962, 0, 0], ["Ni", "32f", 0.1167, 0.1167, 0.1167], ["Ni", "32f", 0.3325, 0.3325, 0.3325], ["Si", "4a", 0, 0, 0], ["Si", "24d", 0, 0.25, 0.25]], "relaxed_in": "r²SCAN", "starting_structure": "a calculated one from the Materials Project"}, "values": {"mean_charges_e": {"Ta": 1.31, "Ni": -0.61, "Si": 0.27}, "charges_of_unlike_sites_e": {"Ni1": -0.44, "Ni2": -0.78, "Si1": 0.76, "Si2": 0.19}, "mean_basin_volumes_Å3": {"Ta": 14.1, "Ni": 11.6, "Si": 10.8}}, "ground_state": {"method": "r²SCAN", "program": "our DFT code", "energy_above_hull_meV_per_atom": 0, "magnetic_order": "none"}, "run_times": {"this_property": ["Our DFT code, r²SCAN single point with Bader charges (29 atoms, 7×7×7 k-mesh): 37 s on 16 vCPUs (AMD EPYC)."]}}